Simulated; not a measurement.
{"formula": "V4Mo3Cr", "space_group": "P4/mmm", "property": "plasma frequency and Fermi velocity", "method": {"name": "r²SCAN", "program": "The DFT code and BoltzTraP2 26.3.1", "known_error": "In our tests on 28 metals, its plasma frequencies missed the measured ones by 13% in the median and were mostly too high, most of all in the magnets Fe and FeSn, at 1.7 and 2.6 times the measured."}, "notes": ["BoltzTraP2 interpolated the bands from 1156 irreducible k-points. The sums over the Fermi surface are at 300 K, without spin–orbit coupling. The plasma frequency is Drude's, unscreened. All electrons are taken to have one mean free path λ, which isn't calculated. Correlations that make electrons heavier are left out.", "These are the figures of the magnetic order that is given, and can change much with that order.", "The remaining notes are on the crystal's structure and ground state.", "r²SCAN puts the magnetic metals Cr, Fe and Co too low in energy beside many of their compounds, so one that has been made can seem unstable, most of all where that element is among its competing phases.", "r²SCAN can give a metal moments that are too large, or that the real one lacks, and can choose the wrong order."], "caution": "The crystal's structure or ground state is in some doubt; see the notes after the results.", "structure": {"cell": {"a": 3.03, "c": 12.145}, "sites": [["V", "2g", 0, 0, 0.1269], ["V", "2g", 0, 0, 0.3799], ["Mo", "1c", 0.5, 0.5, 0], ["Mo", "2h", 0.5, 0.5, 0.2535], ["Cr", "1d", 0.5, 0.5, 0.5]], "relaxed_in": "r²SCAN", "starting_structure": "a calculated one from the Alexandria database"}, "values": {"plasma_frequency_eV": 6.28, "rms_fermi_velocity_1e5_m_per_s": 5.1, "resistivity_times_mean_free_path_1e-16_ohm_m2": 7.17, "lowest_plasma_frequency_eV": 5.07, "highest_plasma_frequency_eV": 6.81, "resistivity_times_mean_free_path_along_best_axis_1e-16_ohm_m2": 6.04, "resistivity_times_mean_free_path_along_worst_axis_1e-16_ohm_m2": 11.5, "spin_polarisation_of_current_percent": 1}, "ground_state": {"method": "r²SCAN", "program": "dft", "energy_above_hull_meV_per_atom": 34, "magnetic_order": "ferrimagnetic", "kind_of_order_is_decided_in_this_method": false}, "notes_on_the_results": {"notes": ["The plasma frequency is 6.81 eV in the ab plane and 5.07 along c, with a root mean square of 6.28.", "The resistivity times λ is 6.04 × 10⁻¹⁶ Ω m² in the ab plane and 11.5 along c, with a harmonic mean of 7.17.", "The mean plasma frequency is 4.47 eV for the majority spin and 4.41 eV for the minority spin, which add in squares. In these sums the two spins have 0.37 and 0.44 states per eV and atom, with root-mean-square velocities of 5.40 and 4.84 × 10⁵ m/s. With one relaxation time, the current's spin polarisation is 1%, in favour of the majority spin.", "The remaining notes are on the crystal's structure and ground state.", "The magnetic order is undecided, since the lowest states are too close to rank with confidence."]}, "run_times": {"this_property": ["r²SCAN single point with band energies, 8 runs (8 atoms, 784 k-points, spin-polarised): from 13 s (bands at 84 k-points) to 26 s (bands at 320 k-points) on 16 vCPUs (AMD EPYC), summing to 2.8 min.", "BoltzTraP2, band interpolation and Boltzmann transport, 4 runs (8 atoms, 21 bands): from 13 s (84 irreducible k-points) to 23 s (1,156 irreducible k-points) on 4 vCPUs (AMD EPYC), summing to 64 s.", "Together these used 49 vCPU-minutes."]}}